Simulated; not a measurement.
{"formula": "BaSiO3", "space_group": "C2/c", "property": "band gap", "method": {"name": "HSE06, without phonons or spin–orbit coupling, but for the values that name the coupling", "program": "dft"}, "notes": ["Coordinates of k are in the reciprocal axes of the conventional cell."], "values": {"band_gap_eV": 6.28, "gap_type": "indirect, but nearly direct", "valence_top_at": "zone-boundary point k = (0, 1, 0)", "conduction_bottom_at": "Γ", "least_direct_gap_eV": 6.3, "least_direct_gap_at": "Γ", "band_gap_with_spin_orbit_eV": 6.28}, "structure": {"cell": {"a": 7.499, "b": 13.004, "c": 21.064, "beta": 90.51}, "sites": [["Ba", "4a", 0, 0, 0], ["Ba", "4e", 0, 0.0074, 0.25], ["Ba", "4e", 0, 0.3308, 0.25], ["Ba", "4e", 0, 0.6567, 0.25], ["Ba", "8f", 0.0136, 0.3371, 0.5004], ["Si", "8f", 0.0734, 0.1682, 0.6267], ["Si", "8f", 0.2139, 0.2122, 0.1233], ["Si", "8f", 0.2143, 0.4511, 0.125], ["O", "8f", 0.0646, 0.0666, 0.874], ["O", "8f", 0.0646, 0.2697, 0.8749], ["O", "8f", 0.1304, 0.3319, 0.124], ["O", "8f", 0.1618, 0.1607, 0.1896], ["O", "8f", 0.1631, 0.1619, 0.0565], ["O", "8f", 0.1621, 0.4981, 0.6912], ["O", "8f", 0.1639, 0.4967, 0.5586], ["O", "8f", 0.1761, 0.1673, 0.5605], ["O", "8f", 0.175, 0.1689, 0.6936]], "relaxed_in": "r²SCAN", "starting_structure": "a calculated one from the Alexandria database"}, "ground_state": {"method": "r²SCAN", "program": "dft", "energy_above_hull_meV_per_atom": 0, "band_gap_eV": 5.2, "magnetic_order": "none"}, "notes_on_the_results": {"notes": ["Spin–orbit coupling doesn't change the gap in r²SCAN on this structure, and so is taken not to change HSE06's."], "on_the_method": {"known_error": "In our tests on 19 crystals other than halides to which it gave over 6 eV, HSE06 missed the measured gap, mostly an edge of absorption, by 0.65 eV on average, and was usually too narrow."}}, "run_times": {"this_property": ["HSE06 single point with band energies (60 atoms, 9 k-points, bands at 5 k-points): 65 s on 32 vCPUs (AMD EPYC).", "r²SCAN+SOC single point with band energies (60 atoms, 9 k-points, with a search for the band edges over many further k-points): 85 s on 16 vCPUs (AMD EPYC).", "Together these used 57 vCPU-minutes.", "Of these, the runs added for a study of the band edges with spin–orbit coupling (methods run: r²SCAN+SOC) used 23 vCPU-minutes.", "A calculation may also rest on runs that weren't added for it."]}}